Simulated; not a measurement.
{"material": "amorphous In₆₉Zn₁₈Hf₁₃ oxide", "family": "amorphous oxide semiconductors", "design": {"base": "In", "second": "Zn", "second_percent": 18, "third": "Hf", "third_percent": 13, "fourth": null, "fourth_percent": 0}, "nominal_atomic_percent": {"Hf": 5.25, "In": 27.88, "O": 59.6, "Zn": 7.27}, "method": "One cell of this glass, which learned potentials quenched from the melt and DFT then relaxed. One cell's values scatter about the glass's. Springs kept the hot anions from pairing. So fast a quench leaves more disorder than a real glass has, and the composition may really crystallise or unmix. VASP then calculated the cells in r²SCAN+rVV10 at one k-point, without spin. A cell counts as relaxed if no force is over 0.15 eV/Å. A learned potential proposes how the ions follow a strain or a field, and directions in which it slides are pinned. That can leave one cell's modulus a fifth too high. The moduli are Voigt's averages, an upper bound. Neighbours are counted within 1.32 times the cation's usual distance to its three nearest anions, and their means are over the cations. The mean bond length averages each kind of bond's median. The formation energy is from the elements' crystals and molecules, whose runs had their own cutoff and k-meshes, with no correction. The electrons' responses are plain r²SCAN's. ε∞ is from our DFT code, by perturbation theory on a 3×3×3 mesh, with the cells as VASP had relaxed them. The ions' part of κ is VASP's, with Born charges from a finite field at one k-point. The spectrum is VASP's, of independent electrons on a 3×3×3 mesh, with the empty bands raised by HSE06's shift. Tauc's line is fitted where α is 30,000 to 200,000 per cm, and no gap is given where it ends well below the cells' lowest transitions. The index is at 633 nm, from our DFT code's ε∞, with that spectrum's dispersion.", "check_against_measurements": {"summary": "Against measurements on dense films and bulk glasses of oxides and oxynitrides, this method's mean error, and its root-mean-square error in a change, were: density 1% low and 5% (45 cases); Young's modulus 18% low and 21% (29 cases); index 1% high and 3% (34 cases); dielectric constant κ 3% low and 37% (76 cases); Tauc gap 13% low and 23% (31 cases, and 1 with no value). Over amorphous materials of all sorts, they were 1% high and 2% for 50 bond lengths, and 1% high and 13% for 53 coordination numbers. No formation energy or thermal conductivity was compared. Those cases had ε∞ from VASP's finite field at one k-point, so the index and κ with our DFT code's ε∞ haven't been compared with measurements.", "properties": {"density": {"bar": "met", "least_change_taken_as_resolved": "12%"}, "Young's modulus": {"bar": "missed, with an error in a change of 21% (23% among films), against a bar of 11% and 64% for predicting no change", "least_change_taken_as_resolved": "26%"}, "refractive index": {"bar": "missed, with an error in a change of 4.1% among films, against a bar of 3.5% and 19% for predicting no change", "least_change_taken_as_resolved": "7%"}, "dielectric constant κ": {"bar": "missed, with an error in a change of 37% (45% among films), against a bar of 15% and 90% for predicting no change", "least_change_taken_as_resolved": "57%"}, "mean bond length": {"bar": "missed, with an error in a change of 2.7% among films, against a bar of 2% and 22% for predicting no change", "least_change_taken_as_resolved": "4%"}, "mean coordination number": {"bar": "missed, with an error in a change of 13% (15% among films), against a bar of 10% and 69% for predicting no change", "least_change_taken_as_resolved": "17%"}}}, "atoms_in_the_cell": {"Hf": 5, "In": 28, "O": 59, "Zn": 7}, "density_g_per_cm3": 7.104, "youngs_modulus_gpa": 117.427, "mean_coordination": 5.425, "mean_bond_length_angstrom": 2.125, "formation_energy_ev_per_atom": -2.033, "static_dielectric_constant": 18.582, "refractive_index": 2.169, "bulk_modulus_gpa": 116.695, "shear_modulus_gpa": 44.07, "electronic_dielectric_constant": 4.457, "hse06_gap_between_levels_at_gamma_ev": 2.226, "failures": [], "structure_from_the_learned_potential": {"cubic_cell_side_angstrom": 10.915, "positions_angstrom": {"Hf": [[6.85, 8.166, 8.639], [6.3, 10.729, 6.363], [6.119, 10.826, 0.336], [5.29, 3.079, 1.398], [3.864, 9.453, 8.475]], "In": [[0.054, 6.942, 2.747], [5.43, 6.913, 5.76], [1.072, 9.456, 10.043], [7.745, 3.009, 6.16], [8.749, 0.499, 8.617], [2.421, 3.6, 9.858], [2.756, 0.979, 1.384], [2.181, 6.602, 7.591], [4.924, 3.641, 4.574], [3.356, 6.604, 0.221], [8.409, 2.987, 10.74], [2.929, 1.478, 7.509], [2.055, 4.37, 2.113], [8.63, 8.566, 4.638], [4.928, 4.808, 8.27], [5.34, 8.04, 2.739], [10.654, 5.976, 10.292], [10.781, 0.42, 5.723], [0.656, 9.955, 2.839], [7.628, 5.451, 3.626], [2.874, 9.431, 5.06], [6.957, 5.98, 0.121], [5.428, 0.579, 3.519], [10.374, 4.925, 5.314], [9.835, 8.369, 7.713], [8.431, 0.48, 2.682], [8.862, 8.365, 1.0], [10.461, 2.816, 3.235]], "O": [[7.976, 10.203, 1.029], [0.178, 4.896, 3.108], [2.871, 8.373, 10.023], [3.469, 2.576, 5.745], [10.124, 9.311, 5.91], [7.137, 1.341, 7.382], [8.763, 3.697, 4.316], [4.709, 0.222, 7.636], [6.797, 3.886, 7.976], [9.738, 8.874, 2.842], [6.562, 3.891, 0.062], [3.702, 4.174, 0.736], [1.335, 8.269, 3.957], [0.835, 10.594, 0.872], [3.111, 4.653, 3.996], [1.861, 1.813, 10.652], [6.02, 4.29, 2.794], [6.398, 5.012, 5.403], [0.92, 4.531, 0.147], [5.242, 6.927, 1.03], [5.922, 6.414, 9.17], [10.812, 7.629, 0.652], [9.885, 2.075, 9.578], [9.416, 6.587, 4.403], [0.359, 7.115, 8.62], [6.685, 1.43, 1.978], [5.281, 9.94, 2.013], [2.368, 10.715, 8.803], [5.504, 8.594, 7.101], [4.04, 7.69, 4.337], [4.205, 2.882, 8.756], [4.622, 1.259, 0.381], [9.629, 1.474, 6.941], [3.976, 5.735, 6.696], [4.146, 2.143, 2.941], [1.31, 5.804, 5.851], [7.218, 1.223, 10.045], [0.529, 2.884, 5.146], [7.771, 9.762, 7.646], [8.066, 7.755, 10.163], [8.826, 5.018, 10.04], [1.496, 2.365, 2.518], [9.486, 2.102, 1.462], [4.788, 10.302, 5.04], [3.056, 5.598, 9.286], [1.909, 0.302, 5.838], [6.209, 1.892, 5.066], [8.187, 7.091, 7.429], [2.544, 10.792, 3.21], [8.123, 6.472, 1.794], [2.782, 8.517, 7.021], [10.177, 9.863, 9.13], [2.21, 6.516, 1.981], [1.596, 3.165, 7.887], [10.293, 0.603, 3.668], [7.539, 10.44, 4.498], [6.793, 7.527, 4.184], [5.614, 9.49, 9.769], [9.434, 4.248, 7.053]], "Zn": [[2.374, 1.712, 4.282], [10.628, 2.895, 7.861], [0.068, 1.528, 0.222], [8.184, 5.274, 8.145], [2.524, 6.494, 4.143], [2.134, 3.989, 5.82], [5.959, 2.086, 8.742]]}}, "structure_relaxed_by_dft": {"cubic_cell_side_angstrom": 10.879, "positions_angstrom": {"Hf": [[6.831, 8.154, 8.607], [6.285, 10.701, 6.325], [6.092, 10.785, 0.332], [5.27, 3.076, 1.394], [3.846, 9.408, 8.454]], "In": [[0.059, 6.926, 2.73], [5.429, 6.879, 5.75], [1.061, 9.413, 10.03], [7.726, 3.001, 6.151], [8.737, 0.501, 8.585], [2.411, 3.601, 9.826], [2.738, 0.968, 1.361], [2.171, 6.559, 7.559], [4.911, 3.626, 4.573], [3.366, 6.585, 0.228], [8.373, 2.979, 10.691], [2.914, 1.467, 7.497], [2.046, 4.356, 2.112], [8.599, 8.521, 4.645], [4.921, 4.78, 8.246], [5.295, 8.022, 2.738], [10.611, 5.962, 10.269], [10.746, 0.437, 5.712], [0.646, 9.935, 2.837], [7.619, 5.433, 3.607], [2.849, 9.39, 5.052], [6.953, 5.957, 0.107], [5.348, 0.572, 3.501], [10.351, 4.9, 5.284], [9.812, 8.332, 7.684], [8.377, 0.486, 2.699], [8.847, 8.342, 0.984], [10.42, 2.799, 3.215]], "O": [[7.912, 10.147, 1.062], [0.163, 4.879, 3.083], [2.881, 8.353, 10.013], [3.475, 2.554, 5.742], [10.1, 9.291, 5.893], [7.112, 1.337, 7.361], [8.732, 3.659, 4.298], [4.693, 0.216, 7.621], [6.79, 3.868, 7.967], [9.698, 8.846, 2.837], [6.524, 3.878, 0.045], [3.691, 4.18, 0.732], [1.319, 8.247, 3.955], [0.824, 10.569, 0.875], [3.105, 4.623, 3.98], [1.863, 1.804, 10.585], [6.007, 4.286, 2.794], [6.402, 4.98, 5.401], [0.907, 4.511, 0.155], [5.256, 6.907, 1.029], [5.901, 6.402, 9.134], [10.814, 7.643, 0.626], [9.856, 2.08, 9.541], [9.387, 6.56, 4.392], [0.362, 7.08, 8.592], [6.643, 1.426, 1.977], [5.206, 9.912, 1.992], [2.344, 10.669, 8.772], [5.473, 8.556, 7.082], [4.025, 7.651, 4.34], [4.185, 2.867, 8.731], [4.605, 1.27, 0.366], [9.585, 1.501, 6.909], [3.962, 5.685, 6.659], [4.108, 2.16, 2.927], [1.301, 5.796, 5.817], [7.202, 1.207, 10.025], [0.552, 2.86, 5.117], [7.742, 9.738, 7.613], [8.102, 7.725, 10.088], [8.795, 4.999, 9.998], [1.472, 2.347, 2.478], [9.429, 2.093, 1.454], [4.76, 10.245, 5.027], [3.052, 5.588, 9.257], [1.903, 0.294, 5.836], [6.194, 1.857, 5.045], [8.141, 7.088, 7.343], [2.546, 10.754, 3.203], [8.16, 6.42, 1.763], [2.759, 8.475, 7.007], [10.139, 9.826, 9.103], [2.208, 6.509, 1.98], [1.599, 3.194, 7.843], [10.245, 0.606, 3.662], [7.507, 10.38, 4.499], [6.771, 7.489, 4.146], [5.603, 9.444, 9.742], [9.412, 4.257, 7.026]], "Zn": [[2.35, 1.722, 4.273], [10.598, 2.912, 7.847], [0.072, 1.549, 0.23], [8.155, 5.283, 8.1], [2.51, 6.465, 4.14], [2.153, 3.984, 5.822], [5.923, 2.054, 8.727]]}}, "run_times": ["r²SCAN response to a field in our DFT code, 4 runs (99 to 102 atoms): 33 to 39 s each on one H100."]}